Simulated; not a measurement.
{"material": "amorphous SiO₂/largely crystalline HfO₂ with an oxide layer of 50% In and 50% U", "family": "dipole layers between amorphous silica and largely crystalline hafnia", "design": {"dopant": "U", "codopant": "In", "share": 50}, "added_cations_1e14_per_cm2": {"In": 3.63, "U": 3.63}, "method": "Learned potentials made this structure. NEP89 quenched the two films, and PET-MAD relaxed them, and then, with every mass set to 25 u, melted the middle of the stack at 5000 K, held it at 3200 K for 4.5 ps, cooled it to 1400 K in 9 ps and then to 100 K, and relaxed it. r²SCAN at 500 eV (PAW, Γ point, dipole correction) then relaxed it for up to 12 steps, towards 0.12 eV/Å. Atoms tagged 0 stayed where the potentials put them, and those tagged 2 moved as one body. The undoped stacks' and crystalline oxides' values were calculated beforehand in the DFT code, with the same PAW files. A threshold shift is the vacuum step of a blank, which is the same stack with a layer of HfO₂, less this stack's.", "check_against_measurements": "This method missed its check: for six elements, differences between mean shifts were 0.32 V off, where 0.25 was allowed and predicting no change gives 0.44. That supports a large change's direction, and not its size. The other quantities are unchecked. No measured shift was compared for In. No measured shift was compared for U.", "limits": "There is no silicon channel, gate metal or fixed charge, and the layer was put at the interface by hand. The potentials have no explicit long-range electrostatics. PET-MAD's energies favour large dipoles more than r²SCAN's do, so it probably exaggerates differences between layers. The slab's free faces can set its gap. The melt's height is fixed by an assumed volume for each oxide, which the added thickness mostly repeats.", "note": "This is one small glass. Its step scatters from glass to glass by 0.6 to 1.2 V, depending on the layer, so only the mean of many is a prediction. A state's shares are as the DFT code divides it among the atoms, and another division would give other shares.", "zero_of_the_shifts": "The blank only adds HfO₂ to HfO₂, which should shift nothing, yet its vacuum step lies 0.26 ± 0.05 V from that of the stack with no layer, for an unknown cause. So the zero of these shifts is unsure by about that much, and those from the blank were mostly more negative than the measured ones. This layer's mean shift is negative from the blank and positive from the stack with no layer, so the calculation doesn't show which way it moves a threshold.", "threshold_shift_of_all_cells_V": {"mean": -0.14, "standard_error": 0.062, "cells": 125, "mean_from_the_stack_with_no_layer": 0.115}, "r2SCAN": {"vacuum_step_hafnia_less_silica_eV": -2.31, "slab_gap_eV": 0.557, "highest_filled_state_shares": {"Si": 0.04, "O": 0.94, "Hf": 0.0, "U": 0.01, "In": 0.01}, "lowest_empty_state_shares": {"Si": 0.0, "O": 0.11, "Hf": 0.01, "U": 0.88, "In": 0.0}, "threshold_shift_V": 0.782, "largest_force_left_eV_per_angstrom": 0.065, "dopants": {"In": {"effective_coordination_number": 5.43, "oxygen_bond_angstrom": 2.141, "share_of_its_oxygens_on_Si": 0.32, "share_of_its_oxygens_on_Hf": 0.55}, "U": {"effective_coordination_number": 4.11, "oxygen_bond_angstrom": 2.015, "share_of_its_oxygens_on_Si": 0.35, "share_of_its_oxygens_on_Hf": 0.55}}, "Si_O_Si_bridges": 40, "oxygens_on_one_Si": 16, "O_O_bonds": 0}, "structure_from_the_learned_potentials": {"cell_angstrom": [10.5, 10.5, 30.0], "elements": "Si O O O O O O O O O Si O Si O O Si Si Si O O O O Si O O O O O Si O O Si O O O Si Si O O O O O O O O Si O Si O O Si Si Si O Si Si Si Si O O Si O O Si O O O Si O O Si O O O Hf Hf Hf O O Hf Hf O O O O Hf O O O Hf O O Hf O O O Hf O O Hf Hf Hf O Hf O O O O Hf O Hf O O O Hf Hf O O O O Hf O Hf O Hf O O O O Hf O O O O O O O Hf O O O O Hf Hf O O U In In In U O O O O O U O O O O O O O O In O O U O", "tags": "10111111100010110000100100100100111111000100100010111111100011001100011121121111111122221112121212122121122122222111212221212212122211211121122211111111111111111111111111", "positions_angstrom": [[6.891, 1.172, 14.027], [1.604, 3.578, 8.696], [9.362, 1.351, 9.647], [10.159, 3.58, 10.599], [8.217, 8.324, 14.724], [8.074, 9.619, 9.817], [6.175, 7.996, 12.845], [5.85, 4.595, 10.303], [5.221, 9.436, 10.818], [5.848, 6.997, 9.059], [1.526, 3.075, 7.163], [8.261, 9.441, 5.432], [9.32, 2.248, 10.993], [1.726, 1.472, 7.097], [8.821, 8.15, 11.95], [2.366, 6.614, 10.822], [8.939, 3.014, 6.078], [4.393, 4.19, 7.105], [9.164, 0.213, 7.555], [5.529, 4.785, 6.046], [4.077, 1.215, 10.471], [5.599, 0.946, 6.26], [9.341, 0.075, 5.937], [6.751, 0.137, 12.763], [7.541, 5.536, 7.616], [2.897, 3.779, 6.499], [2.346, 0.948, 12.716], [0.413, 10.182, 5.675], [8.28, 0.438, 8.875], [2.009, 7.535, 12.129], [4.138, 5.215, 8.338], [7.196, 8.347, 6.064], [1.518, 5.266, 10.861], [7.521, 5.47, 12.458], [0.032, 8.914, 10.103], [1.265, 8.145, 13.417], [1.479, 8.864, 9.403], [4.351, 2.755, 12.544], [1.435, 9.415, 7.915], [3.192, 10.084, 6.027], [8.231, 4.339, 5.374], [10.188, 1.467, 12.191], [5.116, 2.912, 7.801], [6.744, 0.899, 8.59], [8.549, 7.01, 9.676], [7.1, 5.345, 6.056], [7.702, 2.66, 7.101], [7.386, 6.855, 8.56], [2.642, 9.686, 10.169], [7.171, 6.848, 5.376], [1.205, 3.816, 10.249], [4.968, 5.734, 9.658], [0.779, 0.711, 13.074], [7.815, 2.488, 11.295], [4.156, 10.219, 9.865], [9.006, 8.423, 10.38], [5.696, 9.448, 12.373], [1.708, 10.411, 6.659], [7.702, 8.119, 7.593], [9.097, 1.572, 5.286], [3.289, 1.948, 11.706], [6.202, 1.498, 18.982], [4.488, 10.1, 8.256], [6.295, 1.896, 7.398], [1.937, 7.326, 9.434], [0.406, 9.563, 13.069], [5.653, 8.899, 6.082], [4.717, 10.113, 6.647], [10.487, 3.394, 6.589], [2.093, 2.776, 11.058], [5.178, 2.493, 19.78], [3.945, 6.346, 10.77], [4.722, 5.965, 24.714], [6.515, 7.562, 19.035], [8.169, 4.313, 20.656], [6.161, 9.468, 23.187], [1.196, 2.301, 16.317], [2.007, 5.294, 18.614], [6.064, 6.054, 16.979], [10.311, 2.138, 19.257], [10.299, 9.456, 18.404], [3.74, 6.017, 20.463], [0.609, 0.934, 14.711], [1.212, 5.992, 20.991], [2.28, 5.967, 24.663], [0.91, 2.467, 23.182], [9.973, 9.467, 24.714], [5.046, 0.718, 22.896], [5.798, 0.772, 15.235], [0.126, 5.764, 15.594], [6.811, 9.512, 21.056], [10.295, 7.717, 22.899], [7.459, 0.863, 20.567], [5.047, 7.716, 22.9], [3.648, 9.402, 20.385], [10.296, 4.218, 22.898], [2.4, 0.403, 20.609], [2.28, 2.467, 24.655], [1.42, 7.972, 18.79], [8.826, 4.215, 24.291], [6.164, 2.467, 23.192], [5.392, 5.827, 19.216], [9.973, 5.966, 24.713], [2.564, 7.765, 20.52], [1.91, 6.375, 16.122], [5.046, 4.216, 22.899], [2.322, 0.714, 22.7], [1.027, 0.405, 19.124], [0.912, 5.968, 23.188], [2.28, 9.47, 24.66], [3.574, 4.214, 24.288], [7.531, 2.47, 24.67], [7.574, 4.212, 22.707], [8.837, 2.357, 20.795], [7.682, 7.672, 20.616], [5.683, 8.002, 17.174], [7.574, 0.722, 22.707], [3.792, 1.863, 20.277], [7.573, 7.716, 22.706], [4.721, 9.466, 24.711], [3.574, 0.715, 24.285], [1.227, 2.442, 20.946], [6.16, 5.966, 23.189], [4.052, 7.424, 18.162], [3.575, 7.715, 24.289], [7.531, 9.47, 24.66], [8.839, 0.443, 19.2], [2.324, 4.218, 22.701], [9.637, 5.946, 17.352], [8.826, 7.716, 24.29], [9.974, 2.465, 24.711], [10.295, 0.716, 22.896], [6.408, 5.948, 21.043], [0.49, 8.831, 16.602], [4.722, 2.464, 24.714], [6.232, 2.629, 21.068], [9.993, 4.141, 19.513], [2.466, 8.079, 16.795], [7.531, 5.968, 24.662], [6.854, 2.729, 13.804], [0.634, 3.89, 15.432], [2.324, 7.716, 22.705], [0.911, 9.467, 23.186], [8.827, 0.716, 24.29], [8.981, 6.092, 20.901], [4.392, 8.546, 15.785], [3.679, 0.021, 15.073], [9.777, 9.736, 15.1], [7.791, 4.913, 16.911], [10.389, 6.266, 19.261], [7.964, 6.929, 13.46], [7.172, 4.627, 18.967], [1.602, 2.84, 18.299], [7.42, 2.799, 16.822], [8.262, 0.748, 14.877], [8.552, 5.527, 15.037], [7.543, 0.913, 17.015], [2.205, 8.699, 14.617], [0.139, 7.093, 13.983], [3.022, 1.886, 15.449], [9.926, 1.769, 17.258], [4.393, 9.932, 13.298], [1.172, 9.319, 21.16], [8.768, 9.78, 16.999], [6.336, 9.919, 17.45], [6.226, 3.52, 11.99], [2.807, 10.253, 16.811], [4.615, 3.885, 19.166], [2.297, 4.218, 20.063], [9.29, 8.168, 19.493]]}, "structure_after_r2SCAN": {"cell_angstrom": [10.5, 10.5, 30.0], "elements": "Si O O O O O O O O O Si O Si O O Si Si Si O O O O Si O O O O O Si O O Si O O O Si Si O O O O O O O O Si O Si O O Si Si Si O Si Si Si Si O O Si O O Si O O O Si O O Si O O O Hf Hf Hf O O Hf Hf O O O O Hf O O O Hf O O Hf O O O Hf O O Hf Hf Hf O Hf O O O O Hf O Hf O O O Hf Hf O O O O Hf O Hf O Hf O O O O Hf O O O O O O O Hf O O O O Hf Hf O O U In In In U O O O O O U O O O O O O O O In O O U O", "tags": "10111111100010110000100100100100111111000100100010111111100011001100011121121111111122221112121212122121122122222111212221212212122211211121122211111111111111111111111111", "positions_angstrom": [[6.902, 1.28, 13.976], [1.604, 3.578, 8.696], [9.321, 1.393, 9.646], [10.154, 3.61, 10.591], [8.249, 8.339, 14.729], [8.111, 9.622, 9.828], [6.233, 8.081, 12.817], [5.891, 4.582, 10.265], [5.255, 9.507, 10.781], [5.848, 6.997, 9.059], [1.526, 3.075, 7.163], [8.261, 9.441, 5.432], [9.331, 2.275, 10.989], [1.726, 1.472, 7.097], [8.88, 8.15, 11.93], [2.407, 6.606, 10.784], [8.939, 3.014, 6.078], [4.393, 4.19, 7.105], [9.164, 0.213, 7.555], [5.529, 4.785, 6.046], [4.036, 1.26, 10.394], [5.599, 0.946, 6.26], [9.341, 0.075, 5.937], [6.733, 0.246, 12.721], [7.541, 5.536, 7.616], [2.897, 3.779, 6.499], [2.402, 0.946, 12.684], [0.413, 10.182, 5.675], [8.28, 0.438, 8.875], [2.05, 7.55, 12.076], [4.138, 5.215, 8.338], [7.196, 8.347, 6.064], [1.489, 5.307, 10.831], [7.465, 5.532, 12.419], [0.082, 8.852, 10.093], [1.289, 8.157, 13.345], [1.525, 8.846, 9.383], [4.394, 2.731, 12.515], [1.435, 9.415, 7.915], [3.192, 10.084, 6.027], [8.231, 4.339, 5.374], [10.248, 1.474, 12.134], [5.116, 2.912, 7.801], [6.744, 0.899, 8.59], [8.554, 7.005, 9.673], [7.1, 5.345, 6.056], [7.702, 2.66, 7.101], [7.386, 6.855, 8.56], [2.657, 9.685, 10.18], [7.171, 6.848, 5.376], [1.199, 3.844, 10.235], [4.988, 5.718, 9.638], [0.825, 0.722, 13.012], [7.865, 2.504, 11.442], [4.151, 10.248, 9.838], [9.045, 8.415, 10.343], [5.736, 9.52, 12.32], [1.708, 10.411, 6.659], [7.702, 8.119, 7.593], [9.097, 1.572, 5.286], [3.307, 1.986, 11.656], [6.253, 1.469, 18.902], [4.488, 10.1, 8.256], [6.295, 1.896, 7.398], [2.039, 7.324, 9.384], [0.438, 9.582, 13.014], [5.653, 8.899, 6.082], [4.717, 10.113, 6.647], [10.487, 3.394, 6.589], [2.093, 2.848, 11.102], [5.256, 2.486, 19.716], [3.974, 6.286, 10.789], [4.873, 5.962, 24.629], [6.509, 7.579, 18.997], [8.326, 4.358, 20.598], [6.312, 9.465, 23.103], [1.298, 2.278, 16.242], [2.186, 5.341, 18.532], [6.089, 6.048, 16.944], [10.39, 2.119, 19.216], [10.348, 9.497, 18.329], [3.899, 6.031, 20.414], [0.674, 0.963, 14.65], [1.354, 5.994, 20.877], [2.431, 5.964, 24.578], [1.061, 2.464, 23.097], [10.124, 9.463, 24.629], [5.197, 0.714, 22.811], [5.825, 0.809, 15.211], [0.188, 5.738, 15.502], [6.926, 9.517, 20.972], [10.446, 7.714, 22.815], [7.556, 0.865, 20.494], [5.198, 7.712, 22.816], [3.758, 9.405, 20.254], [10.447, 4.214, 22.813], [2.512, 0.381, 20.532], [2.431, 2.464, 24.571], [1.46, 7.991, 18.699], [8.977, 4.212, 24.206], [6.314, 2.463, 23.108], [5.49, 5.782, 19.179], [10.124, 5.963, 24.629], [2.714, 7.736, 20.387], [1.94, 6.402, 16.058], [5.197, 4.212, 22.815], [2.473, 0.711, 22.616], [1.126, 0.432, 19.051], [1.062, 5.964, 23.103], [2.431, 9.467, 24.576], [3.725, 4.211, 24.204], [7.682, 2.466, 24.585], [7.725, 4.209, 22.622], [8.924, 2.389, 20.7], [7.759, 7.68, 20.524], [5.646, 7.978, 17.157], [7.725, 0.719, 22.622], [3.878, 1.866, 20.228], [7.724, 7.713, 22.621], [4.872, 9.462, 24.627], [3.725, 0.712, 24.201], [1.342, 2.446, 20.88], [6.311, 5.962, 23.105], [4.018, 7.452, 18.121], [3.726, 7.712, 24.205], [7.682, 9.467, 24.576], [8.959, 0.443, 19.18], [2.475, 4.215, 22.617], [9.742, 5.872, 17.278], [8.976, 7.713, 24.205], [10.125, 2.462, 24.626], [10.446, 0.713, 22.811], [6.577, 5.91, 20.962], [0.473, 8.828, 16.517], [4.872, 2.461, 24.63], [6.328, 2.628, 20.978], [10.254, 4.155, 19.514], [2.448, 8.124, 16.693], [7.682, 5.964, 24.578], [6.791, 2.844, 13.848], [0.746, 3.871, 15.382], [2.474, 7.713, 22.621], [1.062, 9.464, 23.101], [8.977, 0.713, 24.206], [9.131, 6.138, 20.794], [4.367, 8.704, 15.825], [3.656, 0.117, 14.943], [9.775, 9.771, 15.012], [7.841, 4.919, 16.824], [10.496, 6.324, 19.154], [7.988, 6.972, 13.408], [7.33, 4.625, 18.893], [1.808, 2.876, 18.286], [7.49, 2.802, 16.733], [8.277, 0.822, 14.797], [8.607, 5.531, 14.965], [7.457, 0.925, 16.92], [2.238, 8.705, 14.54], [0.171, 7.106, 13.921], [3.158, 1.99, 15.33], [10.076, 1.866, 17.243], [4.413, 9.917, 13.248], [1.299, 9.306, 21.068], [8.861, 9.936, 16.933], [6.411, 9.863, 17.383], [6.245, 3.575, 11.977], [2.627, 10.412, 16.609], [4.713, 3.862, 19.061], [2.304, 4.167, 19.917], [9.294, 8.181, 19.327]]}, "run_times": ["melt and quench of 2 cells with the learned potential PET-MAD, 64 runs (170 atoms): 2,720 to 5,560 s each on 4 vCPUs (AMD EPYC, Intel Xeon).", "r²SCAN relaxation, 128 runs (170 atoms): 458 to 3,159 s each on 16 vCPUs (AMD EPYC, Intel Xeon).", "HSE06 single point, 4 runs (170 atoms): 828 to 1,350 s each on 16 vCPUs (AMD EPYC, Intel Xeon)."]}